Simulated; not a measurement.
{"formula": "Gd2AlGe2", "space_group": "C2/c", "property": "magnetic ground state among collinear orders", "method": {"name": "r²SCAN", "program": "dft", "known_error": "On compounds whose moments are Gd's in our tests, it told rightly whether a magnet has a net moment or is an antiferromagnet in 74 of 88, and gave a net moment to 14 of the 68 antiferromagnets. Its competing phases and elements may have used one too. Put on one zero, their energies agreed within 0.13 meV per atom in nine of ten, but about one magnetic run in fifty ended in another state."}, "notes": ["The moments are spins alone, and a site's is that within a sphere whose radius is about 0.4 of its atom's shortest bond.", "r²SCAN can choose the wrong magnetic order in a metal."], "caution": "Some of these results are doubtful; see the notes after them.", "values": {"magnetic_order": "ferromagnetic", "kind_of_order_is_decided_in_this_method": true, "net_moment_μB_per_formula_unit": 14.88, "magnetisation_T": 1.6, "site_moments_μB": {"Gd": 7.21, "Al": -0.04, "Ge": -0.06}, "spin_polarisation_at_fermi_level_percent": -15, "list_of_orders": [{"order": "parallel spins", "energy_meV_per_magnetic_atom": 0}, {"order": "spins opposed in none of the Gd–Gd pairs at 3.56 Å, none at 3.65 Å and half at 3.71 Å", "energy_meV_per_magnetic_atom": 9.0}, {"order": "spins opposed in none of the Gd–Gd pairs at 3.56 Å, none at 3.65 Å and all at 3.71 Å", "energy_meV_per_magnetic_atom": 21}, {"order": "spins opposed in all of the Gd–Gd pairs at 3.56 Å, none at 3.65 Å and all at 3.71 Å", "energy_meV_per_magnetic_atom": 22}]}, "structure": {"cell": {"a": 10.205, "b": 5.667, "c": 7.755, "beta": 104.97}, "sites": [["Gd", "8f", 0.1456, 0.1289, 0.1476], ["Al", "4e", 0, 0.659, 0.25], ["Ge", "8f", 0.1366, 0.3716, 0.4981]], "relaxed_in": "r²SCAN", "starting_structure": "a measured one from the Crystallography Open Database"}, "ground_state": {"method": "r²SCAN", "program": "dft", "energy_above_hull_meV_per_atom": 0}, "notes_on_the_results": {"notes": ["By their coarse meshes of k-points, the list's energies can be several meV off.", "The polarisation is averaged over about 0.1 eV, and is negative since it favours the minority spin.", "This is the lowest state found from ten collinear starts. The list's distances and energies, per Gd, are from rougher runs with fewer k-points, on the structure relaxed from parallel spins. With the two compared states relaxed and with the full k-points, the best other state of short period lies 17.9 meV per Gd higher. An order that turns over less often, as with two layers up and two down, lies closer to parallel spins, at +9.4 meV per Gd with the full k-points, but isn't counted as the best other state. The list leaves out further states, from +35 up."]}}